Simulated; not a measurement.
{"material": "ZrO2 with Nd on 6.25% of the cation sites and compensating vacancies on 1.56% of the O sites, as a (001) film at 0% biaxial strain", "series": ["ZrO2 with 2 X on cation sites and 1 anion vacancy, in a cell of 32 formula units, as a (001) film at 0% strain: the element X changes", "Fluorite oxides with 2 Nd on cation sites and 1 anion vacancy, in a cell of 32 formula units, as a (001) film at 0% strain: the host changes", "ZrO2 with 2 Nd on cation sites and 1 anion vacancy, in a cell of 32 formula units, as a (001) film: the strain changes"], "method": "Plane-wave PAW DFT in our DFT code, with static nuclei, in a neutral periodic cell of 32 formula units, Zr30Nd2O63. Structures were searched with the learned potential PET-MAD, which also proposed the steps, and relaxed on r²SCAN+rVV10's forces at the k-point (¼, ¼, ¼). Values in r²SCAN, PBEsol and LDA are each relaxed again in that functional, on its own lattice, and HSE06's are single points on the r²SCAN+rVV10 structures. Energies, gaps and charges are taken on four k-points that include Γ, after a search for lower electronic states, which also tries spin in the main method, and in the others if the gap is narrow. A gap is between the last filled and the first empty level there, a defect's included. The smooth cutoff is centred at 570 eV, or 510 eV in HSE06. The film is a bulk cell with no surfaces, whose plane is held at this strain from the same composition's stress-free polar phase (positive is tensile). It can stretch and shear out of that plane. The polar phase's long axis is a, its polar and spacer layers alternate along b, and its polar axis is c. Space groups are those of the pure oxides. The starting state was tested for a plateau by relaxing its atoms further, towards 0.001 eV/Å, and then its cell if they moved, and any fall of over 0.5 meV per formula unit was kept. The reversed states and any minimum on a route weren't tested so. The cations are in one fixed quasi-random arrangement. The 4f shell of Nd is held in the core. Coordinations are Hoppe's effective ones, with their weighted bond lengths. The dopants' and vacancies' sites aren't searched again in the reversed state, so it can differ in energy. Uniform reversal is a climbing elastic band on which the rows of anions along c are held in step, as is the ions' net shift along a and b. The atoms are otherwise free. A barrier is its top over the starting state. That top wasn't tested for a second unstable direction, so a lower way may lie beside it. The polarisation is half the charge that a reversal moves along c, by Berry phases. Those phases, and the images' and the reversed state's energies, are at (¼, ¼, ¼). The steepest slope is the field along c at which the band's own path would run downhill throughout. Nothing is relaxed in a field, so it only estimates the intrinsic coercive field. Real films switch by nuclei and moving walls, at lower fields. The free path holds no atoms, and its barrier depends on the cell's size. It was searched with PET-MAD, on which its way between the saddles rests. The other methods have only the saddle that is highest in the main one.", "known_errors": ["The checks against measurements give mean differences, for r²SCAN+rVV10 unless another method is named. Our marks were set beforehand. A value's is in brackets, and changes between compositions or stresses have to be within 50% of their size, with 80% going the right way.", "The polarisation by the tetragonal route, against spontaneous ones inferred from Y-doped HfO2 films: 12% off on 3 values (mark 20%). This met our marks.", "That polarisation, against √3 times the remanent one of (111) HfO2 films with Ce, Y or Zr: 2.1 times as large on 5 values (mark 20%); the changes are 46% off; 2 of 2 go the right way. This missed our marks. A remanent value counts only the part of a film that is polar and switches.", "The steepest slope of a uniform reversal's energy against its polarisation, on the route where it's least, against the coercive fields along c of (111) HfO2 films with Ce, Y or Zr: 7.7 times as large on 5 values (mark 50%). This missed our marks. Films switch by nuclei and moving walls.", "Barriers have no measured values. Other dopants weren't checked, nor the effects of vacancies or strain.", "VASP's r²SCAN+rVV10 differs by 4% on 22 barriers (of 74 meV per formula unit on average).", "In undoped crystals, on 24 barriers (of 106 meV per formula unit on average), the differences from the RPA are 5% for r²SCAN+rVV10, 7% for r²SCAN, 5% for PBEsol, 9% for LDA and 12% for HSE06.", "The free path is searched twice, the second time harder, and the lower sound one is kept. ", "Our DFT code warns that the Berry phases' mesh is coarse, but 2×2×4 k-points changed 15 polarisations by 0.3% at most.", "Another quasi-random arrangement of the dopants changed 48 uniform barriers by 11% on average, and 37 meV per formula unit at most."], "starting_state": {"r²SCAN+rVV10": {"a_b_c_A": [5.295, 5.083, 5.122], "angles_deg": [89.7, 90.0, 90.0], "volume_per_cation_site_A3": 34.47, "by_element": {"Nd": {"coordination": 6.5, "bond_A": 2.351, "bader_charge_e": 2.2}, "Zr": {"coordination": 6.6, "bond_A": 2.144, "bader_charge_e": 2.69}, "O": {"coordination": 3.3, "bond_A": 2.149, "bader_charge_e": -1.35}}, "mean_anion_shifts_from_fluorite_A": {"tetragonal_along_a": 0.35, "polar_along_c": 0.273, "antipolar_along_c": 0.268}, "mean_stress_in_the_plane_GPa": 0.0}, "gap_eV": {"r²SCAN+rVV10": 3.75}}, "uniform_reversal": {"by the tetragonal structure": {"motion": "The threefold oxygens go back through their fluorite sites, and the same layers end polar.", "polarisation_uC_per_cm2": {"r²SCAN+rVV10": 46.6, "r²SCAN": 44.7, "PBEsol": 47.4, "LDA": 48.2}, "steepest_slope_as_a_field_there_and_back_MV_per_cm": {"r²SCAN+rVV10": [6.9, 3.4], "r²SCAN": [9.9, 5.0], "PBEsol": [7.0, 3.4], "LDA": [7.6, 4.6]}, "r²SCAN+rVV10": {"tetragonal_minimum": "yes", "anions'_mean_travel_against_the_cations_A": 0.516, "effective_charge_of_an_anion_over_that_travel_e": -1.97, "images": {"charge_switched_uC_per_cm2": [0.0, 5.6, 11.2, 18.8, 27.4, 36.2, 45.7, 50.4, 60.9, 72.8, 78.9, 86.4, 93.2], "largest_force_left_eV_per_A": 0.07}}, "top": {"r²SCAN+rVV10": {"a_b_c_A": [5.295, 5.083, 5.129], "angles_deg": [91.1, 89.5, 90.0], "volume_per_cation_site_A3": 34.51, "by_element": {"Nd": {"coordination": 6.9, "bond_A": 2.346, "bader_charge_e": 2.2}, "Zr": {"coordination": 6.3, "bond_A": 2.139, "bader_charge_e": 2.69}, "O": {"coordination": 3.2, "bond_A": 2.147, "bader_charge_e": -1.35}}, "mean_anion_shifts_from_fluorite_A": {"tetragonal_along_a": 0.301, "polar_along_c": -0.127, "antipolar_along_c": -0.109}, "mean_stress_in_the_plane_GPa": -0.3}, "gap_eV": {"r²SCAN+rVV10": 3.94}}}, "with the layers changing roles": {"motion": "The spacer layers turn polar as the polar ones turn into spacers. Halfway is the Pbcn structure, or the tetragonal one where the antipolar shift vanishes.", "polarisation_uC_per_cm2": {"r²SCAN+rVV10": 46.4, "r²SCAN": 43.9, "PBEsol": 46.8, "LDA": 48.5}, "steepest_slope_as_a_field_there_and_back_MV_per_cm": {"r²SCAN+rVV10": [8.1, 3.1], "r²SCAN": [7.9, 2.7], "PBEsol": [7.8, 2.9], "LDA": [7.5, 3.3]}, "antipolar_shift_near_halfway_A": {"r²SCAN+rVV10": 0.04, "r²SCAN": 0.05, "PBEsol": 0.04, "LDA": 0.02}, "r²SCAN+rVV10": {"anions'_mean_travel_against_the_cations_A": 0.515, "effective_charge_of_an_anion_over_that_travel_e": -1.97, "images": {"charge_switched_uC_per_cm2": [0.0, 8.4, 18.0, 30.3, 36.5, 41.6, 45.8, 50.9, 55.2, 61.6, 67.1, 82.7, 92.9], "largest_force_left_eV_per_A": 0.08}}, "top": {"r²SCAN+rVV10": {"a_b_c_A": [5.295, 5.083, 5.131], "angles_deg": [90.1, 91.5, 90.0], "volume_per_cation_site_A3": 34.52, "by_element": {"Nd": {"coordination": 6.9, "bond_A": 2.353, "bader_charge_e": 2.2}, "Zr": {"coordination": 6.3, "bond_A": 2.135, "bader_charge_e": 2.69}, "O": {"coordination": 3.2, "bond_A": 2.143, "bader_charge_e": -1.35}}, "mean_anion_shifts_from_fluorite_A": {"tetragonal_along_a": 0.301, "polar_along_c": -0.095, "antipolar_along_c": 0.114}, "mean_stress_in_the_plane_GPa": -0.7}, "gap_eV": {"r²SCAN+rVV10": 3.96}}}, "across the cation planes": {"motion": "The threefold oxygens go on through a plane of cations, by the Pbcm structure. That moves charge the opposite way to the other two routes.", "polarisation_uC_per_cm2": {"r²SCAN+rVV10": 65.8, "r²SCAN": 67.5, "PBEsol": 66.2, "LDA": 66.1}, "steepest_slope_as_a_field_there_and_back_MV_per_cm": {"r²SCAN+rVV10": [14.6, 14.0], "r²SCAN": [15.3, 14.9], "PBEsol": [15.2, 14.7], "LDA": [15.4, 14.8]}, "r²SCAN+rVV10": {"anions'_mean_travel_against_the_cations_A": 0.712, "effective_charge_of_an_anion_over_that_travel_e": -2.02, "images": {"charge_switched_uC_per_cm2": [0.0, 8.2, 18.4, 31.3, 47.5, 65.4, 83.2, 99.3, 112.9, 123.6, 131.6], "largest_force_left_eV_per_A": 0.03}}, "top": {"r²SCAN+rVV10": {"a_b_c_A": [5.295, 5.083, 5.018], "angles_deg": [90.7, 89.9, 90.0], "volume_per_cation_site_A3": 33.76, "by_element": {"Nd": {"coordination": 6.6, "bond_A": 2.374, "bader_charge_e": 2.2}, "Zr": {"coordination": 6.1, "bond_A": 2.131, "bader_charge_e": 2.67}, "O": {"coordination": 3.1, "bond_A": 2.126, "bader_charge_e": -1.34}}, "mean_anion_shifts_from_fluorite_A": {"tetragonal_along_a": 0.355, "polar_along_c": 0.615, "antipolar_along_c": 0.614}, "mean_stress_in_the_plane_GPa": 0.8}, "gap_eV": {"r²SCAN+rVV10": 3.75}}}}, "easiest_uniform_route": {"r²SCAN+rVV10": "with the layers changing roles", "r²SCAN": "with the layers changing roles", "PBEsol": "with the layers changing roles", "LDA": "with the layers changing roles"}, "lowest_free_path_found": {"search": "PET-MAD relaxed 14 paths, towards 3 reversed states. The one that was kept, by its r²SCAN+rVV10 top, began as the route with the layers changing roles, taken as a moving front. It has 3 high summits in PET-MAD, of which r²SCAN+rVV10 refined 3.", "r²SCAN+rVV10": {"barrier_eV_per_cell": 0.8, "barrier_over_the_lowest_uniform_one": 0.71, "rows_of_oxygen_at_the_top": {"under a fifth of the way": 0, "on their way": 7, "over four fifths of the way": 9}}, "top": {"r²SCAN+rVV10": {"a_b_c_A": [5.295, 5.083, 5.138], "angles_deg": [89.8, 91.4, 90.0], "volume_per_cation_site_A3": 34.56, "by_element": {"Nd": {"coordination": 6.8, "bond_A": 2.357, "bader_charge_e": 2.2}, "Zr": {"coordination": 6.5, "bond_A": 2.137, "bader_charge_e": 2.69}, "O": {"coordination": 3.3, "bond_A": 2.145, "bader_charge_e": -1.35}}, "mean_anion_shifts_from_fluorite_A": {"tetragonal_along_a": 0.329, "polar_along_c": -0.179, "antipolar_along_c": 0.211}, "mean_stress_in_the_plane_GPa": -1.1}, "gap_eV": {"r²SCAN+rVV10": 3.86}}}, "r²SCAN+rVV10_structure_at_the_top_with_the_layers_changing_roles": {"cell_A": [[10.59, 0.0, 0.0], [0.0, 10.167, 0.0], [-0.263, -0.01, 10.259]], "fractional_positions": {"Nd": "0.9992 0.9947 0.0269; 0.2453 0.4986 0.2695", "Zr": "0.0073 0.0010 0.5232; 0.9882 0.2559 0.2784; 0.9949 0.2592 0.7757; 0.0025 0.5042 0.0167; 0.0142 0.4936 0.5238; 0.9883 0.7539 0.2785; 0.9942 0.7526 0.7677; 0.2390 0.9950 0.2841; 0.2408 0.9892 0.7731; 0.2396 0.2298 0.0026; 0.2642 0.2535 0.5254; 0.2415 0.4976 0.7809; 0.2591 0.7610 0.0313; 0.2630 0.7516 0.5251; 0.5013 0.0145 0.0269; 0.5133 0.0006 0.5293; 0.5024 0.2472 0.2807; 0.4918 0.2633 0.7811; 0.5070 0.5218 0.0101; 0.5098 0.5026 0.5233; 0.4963 0.7636 0.2792; 0.4901 0.7655 0.7791; 0.7433 0.0022 0.2724; 0.7448 0.9885 0.7756; 0.7555 0.2443 0.0153; 0.7598 0.2514 0.5262; 0.7339 0.4997 0.2720; 0.7443 0.4923 0.7724; 0.7579 0.7472 0.0148; 0.7604 0.7501 0.5194", "O": "0.1613 0.1152 0.1382; 0.0851 0.1092 0.3756; 0.1730 0.1100 0.6243; 0.1094 0.1246 0.8787; 0.0895 0.3635 0.1432; 0.1397 0.3595 0.4079; 0.1069 0.3697 0.6542; 0.1407 0.3717 0.8993; 0.1588 0.6083 0.0994; 0.0899 0.6167 0.3831; 0.1719 0.6129 0.6289; 0.0842 0.6038 0.8617; 0.1141 0.8527 0.1605; 0.1473 0.8710 0.4082; 0.1022 0.8723 0.6510; 0.1453 0.8603 0.8932; 0.4019 0.1727 0.1205; 0.3423 0.1413 0.3777; 0.4252 0.1454 0.6288; 0.3500 0.1311 0.8744; 0.4027 0.3800 0.3958; 0.3554 0.3873 0.6525; 0.3859 0.3824 0.9141; 0.4062 0.6427 0.1322; 0.3504 0.6513 0.3859; 0.4239 0.6435 0.6306; 0.3487 0.6379 0.8821; 0.3534 0.8989 0.1495; 0.3992 0.8914 0.4009; 0.3566 0.8852 0.6517; 0.3920 0.8862 0.9039; 0.6444 0.1357 0.1419; 0.5959 0.1108 0.3860; 0.6727 0.1077 0.6294; 0.5989 0.1288 0.8875; 0.5536 0.3976 0.1564; 0.6501 0.3642 0.3929; 0.6037 0.3647 0.6456; 0.6386 0.3803 0.8993; 0.6558 0.6259 0.1284; 0.5899 0.6154 0.3790; 0.6729 0.6043 0.6215; 0.6030 0.6300 0.8756; 0.5935 0.8897 0.1538; 0.6486 0.8689 0.3977; 0.6057 0.8657 0.6513; 0.6381 0.8810 0.9054; 0.8868 0.1408 0.1452; 0.8414 0.1347 0.3901; 0.9215 0.1423 0.6314; 0.8474 0.1271 0.8824; 0.8279 0.3851 0.1448; 0.8948 0.3855 0.3999; 0.8574 0.3827 0.6520; 0.8907 0.3699 0.9017; 0.9120 0.6404 0.1262; 0.8354 0.6408 0.3703; 0.9189 0.6410 0.6185; 0.8461 0.6206 0.8838; 0.8419 0.8752 0.1532; 0.8971 0.8824 0.3998; 0.8529 0.8841 0.6448; 0.8819 0.8631 0.8884"}}, "run_times": ["tighter r²SCAN+rVV10 relaxations of the phases in our DFT code, 6 runs (95 atoms): 53 to 113 s each on 8 vCPUs (AMD EPYC 9755, Intel Xeon).", "one route's r²SCAN+rVV10 relaxations and elastic bands in our DFT code, with starts and steps from PET-MAD, 3 runs (95 atoms): 943 to 1,379 s each on 8 vCPUs (AMD EPYC 9755).", "a search for paths with PET-MAD, and its r²SCAN+rVV10 saddles in our DFT code, 2 runs (95 atoms): 1,427 to 1,638 s each on 16 vCPUs (Intel Xeon 6975P-C).", "r²SCAN+rVV10 single points in our DFT code, with a search for lower electronic states and Bader charges (95 atoms): 1,443 s on 8 vCPUs (AMD EPYC 9755).", "the phases, bands and saddle relaxed again in r²SCAN, in our DFT code, with steps from PET-MAD (95 atoms): 3,218 s on 8 vCPUs (AMD EPYC 9755).", "tighter r²SCAN relaxations of the phases in our DFT code (95 atoms): 271 s on 8 vCPUs (AMD EPYC 9755).", "r²SCAN single points in our DFT code, with a search for lower electronic states (95 atoms): 895 s on 8 vCPUs (AMD EPYC 9755).", "the phases, bands and saddle relaxed again in PBEsol, in our DFT code, with steps from PET-MAD (95 atoms): 2,010 s on 8 vCPUs (AMD EPYC 9755).", "tighter PBEsol relaxations of the phases in our DFT code (95 atoms): 224 s on 8 vCPUs (AMD EPYC 9755).", "PBEsol single points in our DFT code, with a search for lower electronic states (95 atoms): 544 s on 8 vCPUs (AMD EPYC 9755).", "the phases, bands and saddle relaxed again in LDA, in our DFT code, with steps from PET-MAD (95 atoms): 1,414 s on 8 vCPUs (AMD EPYC 9755).", "tighter LDA relaxations of the phases in our DFT code (95 atoms): 226 s on 8 vCPUs (AMD EPYC 9755).", "LDA single points in our DFT code, with a search for lower electronic states (95 atoms): 452 s on 8 vCPUs (AMD EPYC 9755).", "HSE06 single points in our DFT code, with a search for lower electronic states, 2 runs (95 atoms): 13 to 66 s each on one H100.", "r²SCAN+rVV10 single points in our DFT code, with a search for lower electronic states and Berry phases (95 atoms): 2,535 s on 8 vCPUs (AMD EPYC 9755).", "r²SCAN single points in our DFT code, with a search for lower electronic states and Berry phases (95 atoms): 2,122 s on 8 vCPUs (AMD EPYC 9755).", "PBEsol single points in our DFT code, with a search for lower electronic states and Berry phases (95 atoms): 1,494 s on 8 vCPUs (AMD EPYC 9755).", "LDA single points in our DFT code, with a search for lower electronic states and Berry phases (95 atoms): 1,005 s on 8 vCPUs (AMD EPYC 9755)."]}